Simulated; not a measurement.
{"formula": "Y2CoRhAl", "space_group": "Imm2", "property": "magnetic ordering temperature, exchange couplings and magnons", "method": {"name": "r²SCAN linear response, with a classical Monte Carlo", "program": "The DFT code and UppASD 6.0.2"}, "notes": ["The spins are turned slightly, with all the electrons free to relax, and the energy is mapped on E = −Σ J e·e over pairs of unit vectors, so a positive J favours parallel spins.", "The Curie–Weiss temperature is much rougher than an ordering temperature, and can have the wrong sign where couplings compete.", "A coupling's neighbours are the number of such pairs that an atom of its first site has, on average.", "The remaining notes are on the crystal's structure and ground state.", "r²SCAN puts the magnetic metals Cr, Fe and Co too low in energy beside many of their compounds, so one that has been made can seem unstable, most of all where that element is among its competing phases."], "caution": "Some of these results are doubtful; see the notes after them.", "structure": {"cell": {"a": 4.015, "b": 8.463, "c": 5.718}, "sites": [["Y", "4d", 0, 0.3009, 0], ["Co", "2a", 0, 0, 0.2525], ["Rh", "2a", 0, 0, 0.7368], ["Al", "2b", 0, 0.5, 0.5101]], "relaxed_in": "r²SCAN", "starting_structure": "a calculated one from the Open Quantum Materials Database"}, "values": {"neel_temperature_K": 176, "mean_field_temperature_K": 324, "curie_weiss_temperature_K": -268, "model_keeps_the_order": true, "magnon_bandwidth_meV": 204, "fastest_magnon_speed_km_per_s": 110, "mean_spins_by_hirshfeld_partitioning_μB": {"Co": 0.95}, "chief_couplings": [{"pair": "Co–Co", "distance_Å": 4.02, "neighbours": 2, "spins": "opposed", "J_meV": -30.7}, {"pair": "Co–Co", "distance_Å": 5.49, "neighbours": 4, "spins": "parallel", "J_meV": 0.8}, {"pair": "Co–Co", "distance_Å": 5.49, "neighbours": 4, "spins": "opposed", "J_meV": 0.0}, {"pair": "Co–Co", "distance_Å": 5.72, "neighbours": 2, "spins": "opposed", "J_meV": -6.6}, {"pair": "Co–Co", "distance_Å": 6.99, "neighbours": 4, "spins": "parallel", "J_meV": 0.8}, {"pair": "Co–Co", "distance_Å": 7.9, "neighbours": 4, "spins": "parallel", "J_meV": -1.3}, {"pair": "Co–Co", "distance_Å": 7.9, "neighbours": 4, "spins": "opposed", "J_meV": -0.5}, {"pair": "Co–Co", "distance_Å": 8.03, "neighbours": 2, "spins": "parallel", "J_meV": 1.3}]}, "ground_state": {"method": "r²SCAN", "program": "dft", "energy_above_hull_meV_per_atom": 38, "magnetic_order": "antiferromagnetic"}, "notes_on_the_results": {"notes": ["The state that began with all its spins parallel has lost its moments, and lies 25 meV per spin above this order in r²SCAN, which is far less than parallel spins do in the model. So its spins don't follow the model, and none of these values can be relied on.", "In this calculation it is a metal. The spins of Co are given the atoms' own moments, by Hirshfeld's partitioning, since the DFT code's figure for the moment that turns with each is much smaller, or of the other sign. The magnons depend on that choice, and are rough.", "All of one atom's couplings add up to: Co +84.2 meV. In such a sum each counts as positive where it favours this order. The model fades them out between 12 and 24 Å, and each sum is of the faded ones, though the chief couplings are given whole. In the model, parallel spins lie 77 meV per spin above this order, with the structure held.", "In the model this order is stable against every small turn, so no spiral, canting or other order lies lower.", "Moments this small change their size as they turn, which the model leaves out, so the temperatures may be wrong by a factor of two or more.", "The magnons are from linear spin-wave theory without anisotropy. The long waves' speed in the slowest direction couldn't be settled. The higher magnons would be broadened by the electrons' spin flips. The model holds these small moments at a fixed size, so its magnons may be far off.", "The response is on a k-mesh of 486 points, with a smearing of 0.1 eV.", "A metal's distant couplings converge slowly. In our test on 142 metals of up to 16 atoms, by the force theorem, a k-mesh 1.5 times as fine, with the couplings faded out by 36 Å, changed the mean-field temperature by a median 1%. It changed those stiffnesses and magnon speeds that we would give as values by a median 3%, and one in ten by over 14%, and it reversed the order's stability against small turns in 9 of the metals.", "The remaining notes are on the crystal's structure and ground state.", "Only some starts reach its moments, and DFT often gives such a metal moments that the real one lacks, so this one's may not be real."]}, "run_times": {"this_property": ["r²SCAN single point (10 atoms, 100 k-points, spin-polarised, light settings): 20 s on 4 vCPUs (AMD EPYC).", "r²SCAN single point with exchange couplings (10 atoms, 486 k-points, spin-polarised): 13 min on 16 vCPUs (Intel Xeon).", "UppASD, classical Heisenberg Monte Carlo temperature scan with the model's ground state and spin waves (2 spins and 594 couplings per cell, supercells of some thousands of spins): 10 min on 2 vCPUs (Intel Xeon).", "Together these used 3.8 vCPU-hours."]}}